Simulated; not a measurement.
{"formula": "BaAuF6", "space_group": "P-1", "property": "band gap", "method": {"name": "HSE06, without phonons or spin–orbit coupling, but for the values that name the coupling", "program": "dft", "known_error": "We have no test on such magnets, and in our tests on 44 magnetic insulators of 3d metals HSE06 missed the measured gap by 0.7 eV on average."}, "notes": ["Whether the gap is direct is judged in the zone of the magnetic cell, which is twice as large as the crystal's primitive cell and folds its bands.", "That is with the moments along c, and is only an estimate, since a magnet's band edges may be other states in the two methods.", "The remaining notes are on the crystal's structure and ground state.", "r²SCAN can choose the wrong magnetic order, or give one to a crystal that really has none."], "values": {"band_gap_eV": 2.6, "gap_type": "indirect", "least_direct_gap_eV": 2.65, "band_gap_with_spin_orbit_eV": 2.53, "sizes_of_the_largest_moments_within_atomic_spheres_μB": {"Au": 0.41, "F": 0.21}}, "structure": {"cell": {"a": 4.681, "b": 5.037, "c": 5.121, "alpha": 95.88, "beta": 98.38, "gamma": 98.03}, "sites": [["Ba", "1a", 0, 0, 0], ["Au", "1h", 0.5, 0.5, 0.5], ["F", "2i", 0.1543, 0.56, 0.2688], ["F", "2i", 0.269, 0.1654, 0.5564], ["F", "2i", 0.4367, 0.7462, 0.851]], "relaxed_in": "r²SCAN", "starting_structure": "a calculated one from the Alexandria database"}, "ground_state": {"method": "r²SCAN", "program": "dft", "energy_above_hull_meV_per_atom": 22, "band_gap_eV": 1.24, "band_gap_with_spin_orbit_eV": 1.17, "magnetic_order": "antiferromagnetic"}, "notes_on_the_results": {"notes": ["The gap with spin–orbit coupling is HSE06's, less the 0.07 eV that the coupling takes from the gap in r²SCAN on this structure.", "The remaining notes are on the crystal's structure and ground state.", "The crystal's relaxation began in space group R-3 with 8 atoms in the primitive cell, and didn't keep that symmetry."]}, "run_times": {"this_property": ["HSE06 single point with band energies (16 atoms, 32 k-points, bands at 11 k-points, spin-polarised): 37 s on 16 vCPUs (AMD EPYC)."]}}